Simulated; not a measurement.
{"series": "The ions of WHClₙ, in the gas", "what_changes": "the number of Cl ligands, n", "about": "These values are gathered from the members' own records, and the series may have further members that aren't given here. A pair of members is compared in the methods that have both. The methods disagree on it if two put it in opposite orders, each by more than any stated margin, and it's otherwise too close to tell if one is within that margin. Signs are counted likewise. A percentage is null where the mean size is within the margin. Agreement between methods doesn't show that they're right.", "quantities": [{"quantity": "the vertical ionisation energy, in eV", "methods_and_checks": ["Single points in PySCF, in a triple-zeta basis with diffuse functions (quadruple zeta for CCSD(T)), on ωB97X-D3(BJ) structures, with a shared spin–orbit shift and, unless the value is vertical, zero-point energy. A member may never have been made. The check that follows covers only the members that are marked as within it. On 24 measured vertical ionisation energies of transition metals' compounds (d⁰ and d¹⁰ halides and oxides, metallocenes and two carbonyls), ωB97M-V is off by a mean of 0.22 eV (2.3%), which passes the limit of 5% that was set beforehand, as do its trends."], "members": [{"member": "WH", "note": "The spin–orbit shift, which is only rough for a transition metal's ions, is 0.22 eV for this value.", "ωB97M-V": 7.93, "PBE0-D3(BJ)": 8.13, "r²SCAN-D4": 8.22, "B2GP-PLYP-D3(BJ)": 7.91, "CCSD(T)": 7.98}, {"member": "WHCl", "ωB97M-V": 8.37, "PBE0-D3(BJ)": 8.41, "r²SCAN-D4": 8.37, "B2GP-PLYP-D3(BJ)": 8.3, "CCSD(T)": 8.34}, {"member": "WHCl2", "ωB97M-V": 8.46, "PBE0-D3(BJ)": 8.42, "r²SCAN-D4": 8.26, "B2GP-PLYP-D3(BJ)": 8.3, "CCSD(T)": 8.36}, {"member": "WHCl3", "ωB97M-V": 8.54, "PBE0-D3(BJ)": 8.44, "r²SCAN-D4": 8.28, "B2GP-PLYP-D3(BJ)": 8.3, "CCSD(T)": 8.4}, {"member": "WHCl4", "ωB97M-V": 8.55, "PBE0-D3(BJ)": 8.34, "r²SCAN-D4": 8.11, "B2GP-PLYP-D3(BJ)": 8.16, "CCSD(T)": 8.31}, {"member": "WHCl5", "note": "In B2GP-PLYP-D3(BJ), WHCl5⁺ at the neutral's structure slid away from the electronic state that it started in.", "ωB97M-V": 10.65, "PBE0-D3(BJ)": 10.3, "r²SCAN-D4": 10.04, "B2GP-PLYP-D3(BJ)": 10.64, "CCSD(T)": 10.53}], "agreement": {"margin": 0.05, "all methods": {"on_each_member's_sign": {"agree": 6, "disagree": 0}, "on_each_pair's_order": {"agree": 7, "disagree": 5, "too_close_to_tell": 3}}, "PBE0-D3(BJ) against ωB97M-V": {"on_each_member's_sign": {"agree": 6, "disagree": 0}, "on_each_pair's_order": {"agree": 9, "disagree": 2, "too_close_to_tell": 4}, "mean_difference": -0.0767, "mean_absolute_difference_as_percent_of_the_mean_size": 1.8, "mean_absolute_difference_in_changes_between_members_as_percent_of_their_mean_size": 25.0}, "r²SCAN-D4 against ωB97M-V": {"on_each_member's_sign": {"agree": 6, "disagree": 0}, "on_each_pair's_order": {"agree": 7, "disagree": 5, "too_close_to_tell": 3}, "mean_difference": -0.203, "mean_absolute_difference_as_percent_of_the_mean_size": 3.4, "mean_absolute_difference_in_changes_between_members_as_percent_of_their_mean_size": 41.4}, "B2GP-PLYP-D3(BJ) against ωB97M-V": {"on_each_member's_sign": {"agree": 6, "disagree": 0}, "on_each_pair's_order": {"agree": 9, "disagree": 2, "too_close_to_tell": 4}, "mean_difference": -0.148, "mean_absolute_difference_as_percent_of_the_mean_size": 1.7, "mean_absolute_difference_in_changes_between_members_as_percent_of_their_mean_size": 18.6}, "CCSD(T) against ωB97M-V": {"on_each_member's_sign": {"agree": 6, "disagree": 0}, "on_each_pair's_order": {"agree": 10, "disagree": 0, "too_close_to_tell": 5}, "mean_difference": -0.0967, "mean_absolute_difference_as_percent_of_the_mean_size": 1.3, "mean_absolute_difference_in_changes_between_members_as_percent_of_their_mean_size": 12.7}}}, {"quantity": "the adiabatic ionisation energy, in eV", "methods_and_checks": ["Single points in PySCF, in a triple-zeta basis with diffuse functions (quadruple zeta for CCSD(T)), on ωB97X-D3(BJ) structures, with a shared spin–orbit shift and, unless the value is vertical, zero-point energy. A member may never have been made. Each ion has the lowest form that any start reached. Other isomers weren't searched for, and may lie lower. The check that follows covers only the members that are marked as within it. On 23 measured adiabatic ionisation energies of transition metals' compounds (small oxides, carbonyls, Cp compounds and three monofluorides), ωB97M-V is off by a mean of 0.22 eV (2.9%), which passes the limit of 5% that was set beforehand, as do its trends."], "members": [{"member": "WH", "note": "The spin–orbit shift, which is only rough for a transition metal's ions, is 0.23 eV for this value.", "ωB97M-V": 7.92, "PBE0-D3(BJ)": 8.12, "r²SCAN-D4": 8.21, "B2GP-PLYP-D3(BJ)": 7.9, "CCSD(T)": 7.98}, {"member": "WHCl", "ωB97M-V": 8.17, "PBE0-D3(BJ)": 8.22, "r²SCAN-D4": 8.18, "B2GP-PLYP-D3(BJ)": 8.11, "CCSD(T)": 8.18}, {"member": "WHCl2", "ωB97M-V": 8.17, "PBE0-D3(BJ)": 8.13, "r²SCAN-D4": 8.0, "B2GP-PLYP-D3(BJ)": 8.03, "CCSD(T)": 8.11}, {"member": "WHCl3", "ωB97M-V": 8.32, "PBE0-D3(BJ)": 8.21, "r²SCAN-D4": 8.09, "B2GP-PLYP-D3(BJ)": 8.11, "CCSD(T)": 8.23}, {"member": "WHCl4", "ωB97M-V": 8.32, "PBE0-D3(BJ)": 8.11, "r²SCAN-D4": 7.94, "B2GP-PLYP-D3(BJ)": 8.0, "CCSD(T)": 8.16}, {"member": "WHCl5", "note": "WHCl5⁺ has 1 stretched or broken W–H bond (3.23 Å) and 1 new Cl–H contact at a bonding distance (1.29 Å). So this value isn't comparable with an intact ion's.", "ωB97M-V": 7.33, "PBE0-D3(BJ)": 7.45, "r²SCAN-D4": 7.57, "B2GP-PLYP-D3(BJ)": 7.47, "CCSD(T)": 7.48}], "agreement": {"margin": 0.05, "all methods": {"on_each_member's_sign": {"agree": 6, "disagree": 0}, "on_each_pair's_order": {"agree": 6, "disagree": 6, "too_close_to_tell": 3}}, "PBE0-D3(BJ) against ωB97M-V": {"on_each_member's_sign": {"agree": 6, "disagree": 0}, "on_each_pair's_order": {"agree": 8, "disagree": 1, "too_close_to_tell": 6}, "mean_difference": 0.00167, "mean_absolute_difference_as_percent_of_the_mean_size": 1.5, "mean_absolute_difference_in_changes_between_members_as_percent_of_their_mean_size": 46.0}, "r²SCAN-D4 against ωB97M-V": {"on_each_member's_sign": {"agree": 6, "disagree": 0}, "on_each_pair's_order": {"agree": 6, "disagree": 6, "too_close_to_tell": 3}, "mean_difference": -0.04, "mean_absolute_difference_as_percent_of_the_mean_size": 2.7, "mean_absolute_difference_in_changes_between_members_as_percent_of_their_mean_size": 80.3}, "B2GP-PLYP-D3(BJ) against ωB97M-V": {"on_each_member's_sign": {"agree": 6, "disagree": 0}, "on_each_pair's_order": {"agree": 10, "disagree": 1, "too_close_to_tell": 4}, "mean_difference": -0.102, "mean_absolute_difference_as_percent_of_the_mean_size": 1.8, "mean_absolute_difference_in_changes_between_members_as_percent_of_their_mean_size": 48.0}, "CCSD(T) against ωB97M-V": {"on_each_member's_sign": {"agree": 6, "disagree": 0}, "on_each_pair's_order": {"agree": 10, "disagree": 0, "too_close_to_tell": 5}, "mean_difference": -0.015, "mean_absolute_difference_as_percent_of_the_mean_size": 1.1, "mean_absolute_difference_in_changes_between_members_as_percent_of_their_mean_size": 33.7}}}, {"quantity": "the adiabatic electron affinity, in eV", "methods_and_checks": ["Single points in PySCF, in a triple-zeta basis with diffuse functions (quadruple zeta for CCSD(T)), on ωB97X-D3(BJ) structures, with a shared spin–orbit shift and, unless the value is vertical, zero-point energy. A member may never have been made. Each ion has the lowest form that any start reached. Other isomers weren't searched for, and may lie lower. The check that follows covers only the members that are marked as within it. On 36 measured adiabatic electron affinities of transition metals' compounds (mostly oxides and carbonyls, with only two halides), ωB97M-V is off by a mean of 0.20 eV (9.8%), which passes the limit of 12% that was set beforehand, as do its trends."], "members": [{"member": "WH", "note": "The spin–orbit shift, which is only rough for a transition metal's ions, is 0.19 eV for this value. In the reference determinant of B2GP-PLYP-D3(BJ), WH⁻ is a mixture of spins (⟨S²⟩ is 6.48, against 6.00 for a pure quintet), which makes B2GP-PLYP-D3(BJ) less sure.", "ωB97M-V": 0.99, "PBE0-D3(BJ)": 0.74, "r²SCAN-D4": 0.75, "B2GP-PLYP-D3(BJ)": 0.84, "CCSD(T)": 1.02}, {"member": "WHCl", "ωB97M-V": 1.36, "PBE0-D3(BJ)": 1.42, "r²SCAN-D4": 1.39, "B2GP-PLYP-D3(BJ)": 1.33, "CCSD(T)": 1.46}, {"member": "WHCl2", "ωB97M-V": 1.79, "PBE0-D3(BJ)": 1.77, "r²SCAN-D4": 1.75, "B2GP-PLYP-D3(BJ)": 1.71, "CCSD(T)": 1.81}, {"member": "WHCl3", "ωB97M-V": 1.94, "PBE0-D3(BJ)": 1.82, "r²SCAN-D4": 1.73, "B2GP-PLYP-D3(BJ)": 1.78, "CCSD(T)": 1.9}, {"member": "WHCl4", "ωB97M-V": 3.24, "PBE0-D3(BJ)": 3.01, "r²SCAN-D4": 2.91, "B2GP-PLYP-D3(BJ)": 3.0, "CCSD(T)": 3.15}, {"member": "WHCl5", "ωB97M-V": 3.98, "PBE0-D3(BJ)": 3.69, "r²SCAN-D4": 3.57, "B2GP-PLYP-D3(BJ)": 3.66, "CCSD(T)": 3.83}], "agreement": {"margin": 0.05, "all methods": {"on_each_member's_sign": {"agree": 6, "disagree": 0}, "on_each_pair's_order": {"agree": 14, "disagree": 0, "too_close_to_tell": 1}}, "PBE0-D3(BJ) against ωB97M-V": {"on_each_member's_sign": {"agree": 6, "disagree": 0}, "on_each_pair's_order": {"agree": 14, "disagree": 0, "too_close_to_tell": 1}, "mean_difference": -0.142, "mean_absolute_difference_as_percent_of_the_mean_size": 7.3, "mean_absolute_difference_in_changes_between_members_as_percent_of_their_mean_size": 12.3}, "r²SCAN-D4 against ωB97M-V": {"on_each_member's_sign": {"agree": 6, "disagree": 0}, "on_each_pair's_order": {"agree": 14, "disagree": 0, "too_close_to_tell": 1}, "mean_difference": -0.2, "mean_absolute_difference_as_percent_of_the_mean_size": 9.5, "mean_absolute_difference_in_changes_between_members_as_percent_of_their_mean_size": 14.9}, "B2GP-PLYP-D3(BJ) against ωB97M-V": {"on_each_member's_sign": {"agree": 6, "disagree": 0}, "on_each_pair's_order": {"agree": 15, "disagree": 0}, "mean_difference": -0.163, "mean_absolute_difference_as_percent_of_the_mean_size": 7.4, "mean_absolute_difference_in_changes_between_members_as_percent_of_their_mean_size": 9.4}, "CCSD(T) against ωB97M-V": {"on_each_member's_sign": {"agree": 6, "disagree": 0}, "on_each_pair's_order": {"agree": 15, "disagree": 0}, "mean_difference": -0.0217, "mean_absolute_difference_as_percent_of_the_mean_size": 3.2, "mean_absolute_difference_in_changes_between_members_as_percent_of_their_mean_size": 8.1}}}, {"quantity": "the peak of the total cross section for ionisation by electrons, in Å²", "methods_and_checks": ["The binary-encounter-Bethe (BEB) model, on PySCF's Hartree–Fock orbitals with its threshold moved to DFT's ionisation energy, or on G₀W₀'s levels from ωB97X-D3(BJ). Both have core potentials beyond Ne. On 1 measured peak cross section of a transition metal's compound, BEB on Hartree–Fock's levels is off by 0.30 Å² (2.0%), but that is too few to judge."], "members": [{"member": "WH", "BEB on Hartree–Fock's levels": 7.62, "BEB on G₀W₀'s levels": 8.11}, {"member": "WHCl", "BEB on Hartree–Fock's levels": 9.22, "BEB on G₀W₀'s levels": 10.5}, {"member": "WHCl2", "BEB on Hartree–Fock's levels": 11.2, "BEB on G₀W₀'s levels": 13.0}, {"member": "WHCl3", "BEB on Hartree–Fock's levels": 13.9, "BEB on G₀W₀'s levels": 15.8}, {"member": "WHCl4", "BEB on Hartree–Fock's levels": 16.3, "BEB on G₀W₀'s levels": 19.1}, {"member": "WHCl5", "BEB on Hartree–Fock's levels": 19.0, "BEB on G₀W₀'s levels": 22.5}], "agreement": {"BEB on G₀W₀'s levels against BEB on Hartree–Fock's levels": {"on_each_member's_sign": {"agree": 6, "disagree": 0}, "on_each_pair's_order": {"agree": 15, "disagree": 0}, "mean_difference": 1.96, "mean_absolute_difference_as_percent_of_the_mean_size": 15.2, "mean_absolute_difference_in_changes_between_members_as_percent_of_their_mean_size": 24.4}}}, {"quantity": "the mean static electronic polarisability, in Å³", "methods_and_checks": ["ωB97M-V without its VV10 term, in PySCF, with all electrons in x2c-TZVPPall and diffuse functions. The polarisability is the electronic part alone, from the dipole in small static fields. The check that follows covers only the members that are marked as within it. On 16 measured polarisabilities (of hydrides, halides, three metallocenes and OsO4), ωB97M-V is off by a mean of 0.31 Å³ (3.6%), which passes the limit of 6% that was set beforehand, as do its trends."], "members": [{"member": "WH", "ωB97M-V": 9.4}, {"member": "WHCl", "ωB97M-V": 9.67}, {"member": "WHCl2", "ωB97M-V": 10.7}, {"member": "WHCl3", "ωB97M-V": 12.7}, {"member": "WHCl4", "ωB97M-V": 15.7}, {"member": "WHCl5", "ωB97M-V": 18.2}]}]}